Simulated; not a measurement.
{"formula": "MgMnHfSe4", "space_group": "Imma", "property": "orbital make-up of the electronic states", "method": {"name": "r²SCAN, with Löwdin's projections of the states", "program": "our DFT code", "known_error": "In our tests on 61 crystals, our DFT code and VASP agreed within 0.05 eV on a centre and 1 point on a share nine times in ten, but another choice of orbitals often changes a share by 10 to 60% of itself, and typically moves a centre by 0.1 eV, or by 0.3 for an early metal's d and 0.7 for a metal's p."}, "notes": ["Our DFT code projects the states on free atoms' orbitals, made orthogonal by Löwdin's method, and our own script averages over energy, so counts and shares are approximate.", "A shell's centre is the mean energy of the middle 80% of its filled states, over all its element's atoms, and its marks are the means around their 10% and 90% points. Its count includes its share of the bonds, so a formally empty shell has one too.", "Energies are from the valence-band top, and states are counted down to −12 eV, or −17 for Hf 5d and Se 4p. A shell may have gaps between its marks, so its centre is a mean and needn't be a level. Weight in a distant band can pull a mark far out, and the centre too.", "The shares of the highest filled and the lowest empty state are means over any states that are degenerate with them. Those within 0.3 eV can differ, since a flatter band nearby can outweigh that state.", "The rest of the states lies in shells that aren't named, such as most elements' outer s, or in no orbital, as between the atoms. Most metals' empty p shells aren't projected on, so their neighbours' counts and shares take in part of that weight.", "These states are calculated without spin–orbit coupling, which would split Hf 5d and Se 4p.", "The remaining notes are on the crystal's structure and ground state.", "r²SCAN can choose the wrong magnetic order, or give one to a crystal that really has none."], "caution": "The crystal's structure or ground state is in some doubt; see the notes after the results.", "structure": {"cell": {"a": 7.786, "b": 7.83, "c": 11.307}, "sites": [["Mg", "4e", 0, 0.25, 0.641], ["Mn", "4c", 0.25, 0.25, 0.25], ["Hf", "4a", 0, 0, 0], ["Se", "8h", 0, 0.0191, 0.2349], ["Se", "8i", 0.2378, 0.25, 0.0025]], "relaxed_in": "r²SCAN", "starting_structure": "a calculated one from the Alexandria database"}, "values": {"filled_shells": {"Mn 3d": {"electrons_per_atom": 5.3, "centre_eV": -3.07, "lower_mark_eV": -4.2, "upper_mark_eV": -1.2}, "Hf 5d": {"electrons_per_atom": 2.5, "centre_eV": null, "lower_mark_eV": null, "upper_mark_eV": -2.0}, "Se 4p": {"electrons_per_atom": 4.9, "centre_eV": -3.08, "lower_mark_eV": -4.9, "upper_mark_eV": -1.3}}, "shares_within_0.3_eV_of_the_valence_band_top_percent": {"Se 4p": 60, "Mn 3d": 26, "Hf 5d": 11, "the rest": 3}, "shares_within_0.3_eV_of_the_conduction_band_bottom_percent": {"Hf 5d": 76, "Se 4p": 8, "Mn 3d": 2, "the rest": 14}, "shares_of_the_highest_filled_state_percent": {"Se 4p": 62, "Mn 3d": 26, "Hf 5d": 10, "the rest": 2}, "shares_of_the_lowest_empty_state_percent": {"Hf 5d": 76, "Se 4p": 4, "Mn 3d": 3, "the rest": 18}}, "ground_state": {"method": "r²SCAN", "program": "our DFT code", "energy_above_hull_meV_per_atom": 58, "magnetic_order": "antiferromagnetic"}, "notes_on_the_results": {"notes": ["Part of Hf 5d lies far down, among the s bands, which pull its lower mark down to −11.4 eV, and can pull its centre too, which comes out at −4.18 eV, so neither is given as a value.", "The remaining notes are on the crystal's structure and ground state.", "Without a U, the gap in r²SCAN of a compound with moments on an open d shell can be several times too narrow."]}, "run_times": {"this_property": ["Our DFT code, r²SCAN single point with density of states (28 atoms, 48 k-points, 245-point k-mesh for the density of states, spin-polarised): 2.3 min on 16 vCPUs (AMD EPYC)."]}}